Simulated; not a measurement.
{"formula": "MnPO3F·2H2O", "space_group": "P-1", "property": "lattice thermal conductivity", "of": {"temperature_K": 600}, "method": {"name": "the phonons' Boltzmann equation with three-phonon, four-phonon and isotope scattering but none by spins, and wave-like tunnelling between branches, on forces from r²SCAN+U+rVV10", "program": "The DFT code, phono3py 4.13 and FourPhonon 1.3, with our own scripts for the force constants", "known_error": "In our tests near 300 K, some in PBEsol, crystals that were too anharmonic for this method or had imaginary modes came out at 0.3 to 4 times the measured value."}, "notes": ["The crystal is taken as perfectly ordered, and any mixing of its elements on one kind of site, as in a solid solution, would usually lower the conductivity, and greatly if their masses differ widely.", "The forces are those of the antiferromagnetic state that was calculated, at 0 K. Heat that the spins carry is left out, and so is their scattering of phonons. That scattering would lower the lattice's part, above all where the spins are disordered. In our test at 300 K, MnF₂, MnO and MnTe, and NiO and Fe₂O₃ with a U, came out at 0.7 to 1.4 times their measured conductivities, but Cr₂O₃ at 3.4 times.", "An element's sites are numbered in the order in which the structure lists them.", "Wavevectors q are in the reciprocal axes of the conventional cell.", "The remaining notes are on the crystal's structure and ground state.", "In our tests on oxides of divalent Mn or Ni, the gap in r²SCAN with a U was mostly too narrow, by up to 1.8 eV.", "r²SCAN+U+rVV10 can choose the wrong magnetic order, or give one to a crystal that really has none."], "caution": "Some of these results are doubtful; see the notes after them.", "values": {"conductivity_W_per_m_K": null}, "structure": {"cell": {"a": 5.436, "b": 5.663, "c": 7.891, "alpha": 80.63, "beta": 75.77, "gamma": 71.15}, "sites": [["Mn", "2i", 0.0288, 0.2987, 0.1799], ["H", "2i", 0.2223, 0.5768, 0.4689], ["H", "2i", 0.2334, 0.8397, 0.4803], ["H", "2i", 0.2843, 0.6687, 0.185], ["H", "2i", 0.4691, 0.3926, 0.1965], ["P", "2i", 0.3524, 0.0859, 0.7992], ["O", "2i", 0.1967, 0.6947, 0.5536], ["O", "2i", 0.2057, 0.316, 0.8995], ["O", "2i", 0.2549, 0.86, 0.8679], ["O", "2i", 0.2855, 0.499, 0.2343], ["O", "2i", 0.3482, 0.9725, 0.2346], ["F", "2i", 0.2793, 0.1687, 0.6117]], "relaxed_in": "r²SCAN+U+rVV10 (U = 1.7 eV on Mn)", "starting_structure": "a calculated one from the Materials Project"}, "ground_state": {"method": "r²SCAN+U+rVV10", "program": "dft", "energy_above_hull_meV_per_atom": 10, "magnetic_order": "antiferromagnetic"}, "notes_on_the_results": {"notes": ["The conductivity isn't settled, since at 600 K the calculated widths of its phonons are on average 69.8% of their frequencies, counting none as over 100%, and we trust this perturbation theory only up to 8%. Without four-phonon scattering, whose calculated rates are unsure once they are so high, the mean width would be 10.4%. The fitted force constants give no imaginary phonon.", "Much of the heat would pass by tunnelling between modes, which this method overestimates in a crystal of weakly bound layers, chains or molecules. The solution itself came to 1.97 W/(m K), as a mean over directions. That and the figures below may be far off, and count as no values. In our tests, crystals that were too anharmonic mostly came out at 0.4 to 0.9 times their measured conductivities, but CuI at 4 times. The force constants were fitted to the forces in 70 randomly displaced supercells, with Born charges found by perturbation theory with PBEsol+U, on the crystal as relaxed in that, with a U of 3.9 eV on Mn.", "By direction, the solution came to 1.28 W/(m K) along a, 2.93 along b and 1.65 along c, and its principal values are 1.19, 1.74 and 2.99. The lowest lies 15° from a. The lowest isn't settled, since much of it is tunnelling between modes, which this method overestimates across weakly bound layers or chains.", "The heat capacity is 3.40 MJ/(m³ K). In displacements as large as classical thermal motion's, the cubic forces are 23% of the harmonic ones. The strongest bonds set that figure, which says little of a loosely held atom. Over all the modes, most of which carry little heat, the phonons' widths are on average 69.8% of their frequencies, and would be 10.4% without four-phonon scattering. Four-phonon collisions make 75% of the scattering of those that carry the heat.", "Half of the heat is carried by phonons below 55 cm⁻¹, and nine tenths below 228, in a spectrum that reaches 3670 and whose widest gap runs from 1684 to 3329. Half is carried by free paths of over 1.0 nm, in modes that hold 0.57% of the heat capacity. Half is carried by phonons that are faster than 2.5 km/s, and half by those that live longer than 0.34 ps. These medians follow whichever modes still carry the heat, so more scattering can raise them.", "By frequency, in steps of 200 cm⁻¹ from zero, the shares of the heat are 87, 6, 1, 0, 0 and 6%. By branch, counted from the lowest at each wavevector, the first 6 carry 28, 26, 17, 2, 2 and 1%, and the other 66 together 24%.", "These are the 8 modes with the largest shares of the heat on this mesh of 245 wavevectors, each with its number of equivalent wavevectors, its frequency, speed and lifetime, and their joint share: branch 2 at q = (1/7, 0, 1/5), ×2, 36 cm⁻¹, 3.0 km/s, 2.2 ps, 4.3%; branch 1 at q = (1/7, 0, 0), ×2, 25 cm⁻¹, 2.7 km/s, 2.4 ps, 3.8%; branch 1 at q = (0, 1/7, 0), ×2, 24 cm⁻¹, 2.9 km/s, 1.6 ps, 3.0%; branch 3 at q = (0, 1/7, 0), ×2, 55 cm⁻¹, 5.5 km/s, 0.46 ps, 3.0%; branch 1 at q = (0, 0, 1/5), ×2, 23 cm⁻¹, 2.6 km/s, 1.9 ps, 2.7%; branch 3 at q = (0, 0, 1/5), ×2, 39 cm⁻¹, 4.3 km/s, 0.60 ps, 2.4%; branch 3 at q = (1/7, 0, 1/5), ×2, 52 cm⁻¹, 4.3 km/s, 0.60 ps, 2.4%; branch 2 at q = (1/7, 0, 0), ×2, 31 cm⁻¹, 3.1 km/s, 1.1 ps, 2.3%. The modes nearest Γ also stand for the longer waves that the mesh misses, so their shares, and those of the lowest frequencies, depend on the mesh. The four-phonon rates are sampled at random, so the lifetime and share of a mode that is scattered mostly that way can be far off.", "It would be 28% higher without four-phonon scattering, the same with one isotope of each element, and the same by relaxation times. Tunnelling between modes gives 94% of it, or 1.8 W/(m K), which is left out of the shares of the heat above. In grains of 100 nm, whose walls scatter every phonon, it is 1.97 W/(m K), or 100% as much. That includes 1.8 W/(m K) of tunnelling, which was calculated again with the walls' scattering added to the modes' widths. Of the heat in those grains, tunnelling aside, half is carried below 55 cm⁻¹ and nine tenths below 230, and the lowest three branches carry 70%. Tunnelling isn't calculated again for the mean values without four-phonon scattering and with one isotope of each element, but is held at 1.8 W/(m K).", "By the fitted force constants, the lowest optical mode at Γ is 79 cm⁻¹, moving the atoms mostly along a, with 44% of its kinetic energy on Mn, 38% on O (12% on O4 and 11% on O3) and 13% on P; and the lowest mode of the waves that double the cell, at q = (0, 0, 1/2), is 46 cm⁻¹, with 38% of its kinetic energy on O (10% on O2), 36% on Mn and 17% on P. A mode can be low because its atoms are heavy, so these shares needn't show which atom is held most loosely.", "At 600 K its phonons are strongly damped. Heat then also shifts their frequencies, which is left out, and can change the value by a third or more. The widths and the four-phonon share may be too high, and the conductivity too low, since the crystal has stiff bonds, with phonons up to 3670 cm⁻¹, and where such bonds swing, as in a molecular ion, this method can overstate four-phonon scattering. Hydrogen's zero-point motion is large, and its effect on the force constants is left out. In our test, r²SCAN gave LiH 1.5 times its measured conductivity, and NaH 3 times a pressed pellet's.", "A separate calculation of its harmonic spectrum, by frozen waves, found no imaginary mode at its own wavevectors."]}, "run_times": {"this_property": ["Drawing of randomly displaced supercells: 5 s on 4 vCPUs (AMD EPYC).", "r²SCAN+U+rVV10 single point, 74 runs (spin-polarised): from 19 s (144 atoms, 3 k-points) to 77 s (240 atoms, 4 k-points) on 16 vCPUs (AMD EPYC), summing to 49 min.", "PBEsol+U single point (48 atoms, 30 k-points, spin-polarised): 11 s on 16 vCPUs (AMD EPYC).", "PBEsol+U relaxation, 3 runs (48 atoms, spin-polarised): from 20 s (24 k-points, 2 steps) to 44 s (96 k-points, 2 steps) on 16 vCPUs (AMD EPYC), summing to 97 s.", "PBEsol+U single point with band energies, 2 runs (48 atoms, 96 k-points, spin-polarised): 35 s (bands at 22 k-points) and 46 s (bands at 68 k-points) on 16 vCPUs (AMD EPYC).", "PBEsol+U DFPT permittivity and Born charges with their ground state (48 atoms, 24 k-points, further k-points of its own for the field's response, spin-polarised): 71 s on 16 vCPUs (AMD EPYC).", "phono3py and FourPhonon, phonon Boltzmann transport with three-phonon scattering and randomly sampled four-phonon processes, after a fit of force constants to given forces (24 atoms, 245 three-phonon q-points): 21 min on 16 vCPUs (AMD EPYC).", "Together these used 20 vCPU-hours."]}}